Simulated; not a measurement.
{"formula": "CdIn4P4Se", "space_group": "R3m", "property": "surface energy and band edges", "of": {"face": "(0 0 0 1)", "terminations": ["half a plane of Cd, with P at 2.50 Å beneath it as cut", "half a plane of Cd, with Se at 1.12 Å beneath it as cut"]}, "method": {"name": "r²SCAN+rVV10 on a slab", "program": "dft"}, "notes": ["The cut leaves half of one plane on each side, and a face that ends in a whole plane can have very different values.", "The cut breaks 9.9 Cd–Se (2.66 Å) and 3.3 Cd–P (2.50 Å) bonds per nm², for the two new faces together.", "The slab's two sides differ, so its energy and stress are their means, and any pair of numbers is in the order of the terminations.", "The slab is bare and stoichiometric. A learned potential (PET-OMat) chose its cut."], "caution": "Some of these results are doubtful; see the notes after them.", "structure": {"cell": {"a": 4.178, "c": 51.618}, "sites": [["Cd", "3a", 0, 0, 0], ["In", "3a", 0, 0, 0.1957], ["In", "3a", 0, 0, 0.3977], ["In", "3a", 0, 0, 0.5945], ["In", "3a", 0, 0, 0.7967], ["P", "3a", 0, 0, 0.0484], ["P", "3a", 0, 0, 0.2455], ["P", "3a", 0, 0, 0.4475], ["P", "3a", 0, 0, 0.8464], ["Se", "3a", 0, 0, 0.645]], "relaxed_in": "r²SCAN+rVV10", "starting_structure": "a calculated one, made by putting other elements into a structure from the Materials Project or the Crystallography Open Database and relaxing it with the learned potential PET-OMat", "slab": {"atoms": 40, "thickness_A": 34.4, "surface_cell": {"a": 4.18, "b": 7.24, "gamma": 90.0}}}, "values": {"mean_surface_energy_J_per_m2": null, "ionisation_energy_eV": null, "electron_affinity_eV": null}, "ground_state": {"method": "r²SCAN+rVV10", "program": "dft", "energy_above_hull_meV_per_atom": 11, "magnetic_order": "none"}, "notes_on_the_results": {"notes": ["As cut, the slab has an electric field inside, from a polar cut or from charge that passes between its sides, and it wasn't relaxed. Another termination of this face needn't have one. Such a field tilts a slab's levels, and makes its energy depend on its thickness. So its figures are unreliable, and none is given as a value.", "The remaining notes are on the crystal's structure and ground state.", "At its size, the gap in r²SCAN+rVV10 is typically 20 to 40% too narrow, by our tests, and can be under half the real one."], "on_the_method": {"known_error": "None applies, since it gives no value."}}, "run_times": {"this_property": ["The learned potential PET-OMat, first guess at the structure, which DFT may not use (10 atoms): 9 s on 4 vCPUs (AMD EPYC).", "The learned potential PET-OMat, screening and relaxations of candidate slabs, 4 runs (at most 128 atoms): from 34 s (1 face) to 5.7 min (14 faces) on 16 vCPUs, summing to 8.6 min.", "r²SCAN+rVV10 relaxation in a fixed cell (50 atoms, 8 k-points, cell with vacuum, 4 steps): 6 s on one H100 GPU.", "r²SCAN+rVV10 relaxation in a fixed cell (80 atoms, 8 k-points, cell with vacuum, 6 steps): 2.7 min on 16 vCPUs (AMD EPYC).", "r²SCAN+rVV10 single point, 3 runs: from 31 s (10 atoms, 112 k-points) to 3.8 min (50 atoms, 8 k-points, cell with vacuum) on 4 vCPUs (Intel Xeon), summing to 5.0 min.", "r²SCAN+rVV10 single point, 4 runs: from 37 s (20 atoms, 56 k-points) to 2.0 min (80 atoms, 7 k-points, cell with vacuum) on 16 vCPUs, summing to 4.7 min.", "r²SCAN+rVV10 single point, 2 runs: 7 s (40 atoms, 104 k-points, cell with vacuum) and 7 s (20 atoms, 416 k-points) on one H100 GPU.", "r²SCAN+rVV10 single point with band energies, 2 runs (80 atoms, cell with vacuum): 3.2 min (8 k-points, bands at 17 k-points) and 3.6 min (7 k-points, bands at 15 k-points) on 16 vCPUs (AMD EPYC).", "HSE06 single point with band energies (10 atoms, 100 k-points, bands at 1 k-point): 37 s on 16 vCPUs (AMD EPYC).", "r²SCAN+rVV10 single point with band energies (10 atoms, 100 k-points, bands at 1 k-point): 10 s on 4 vCPUs (AMD EPYC).", "r²SCAN+rVV10 single point, 16 runs: from 17 s (50 atoms, 3 k-points, cell with vacuum) to 9.1 min (100 atoms, 28 k-points, cell with vacuum) on 16 vCPUs (AMD EPYC), summing to 41 min.", "r²SCAN+rVV10 single point (20 atoms, 15 k-points, cell with vacuum): 29 s on 4 vCPUs (AMD EPYC).", "HSE06 single point, 3 runs (cell with vacuum): from 68 s (20 atoms, 15 k-points) to 2.6 min (50 atoms, 4 k-points) on 16 vCPUs (AMD EPYC), summing to 6.4 min.", "r²SCAN+rVV10 relaxation in a fixed cell, 5 runs (cell with vacuum): from 27 s (20 atoms, 24 k-points, 6 steps) to 2.0 min (80 atoms, 6 k-points, 5 steps) on 16 vCPUs (AMD EPYC), summing to 5.4 min.", "Together these used 21 vCPU-hours and 20 s of an H100.", "These runs were for 7 cuts of its faces together."]}}